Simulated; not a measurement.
{"formula": "BaSe2", "space_group": "C2/c", "property": "relaxed structure and formation energy", "method": {"name": "r²SCAN+rVV10", "program": "dft", "known_error": "On compounds with a large volume per atom in our tests, it missed measured formation enthalpies by 0.06 eV per atom and volumes by 1.7% on average. Its competing phases and elements may have used any of our builds. Put on one zero, their energies agreed within 0.13 meV per atom in nine of ten, but about one magnetic run in fifty ended in another state."}, "notes": ["A learned potential took the relaxation's first steps, and DFT finished it. No distortion of lower symmetry was looked for, except any that an order of spins or orbitals brings, so the crystal may be unstable against one.", "The hull is built from a list of measured and predicted phases of these elements, in the same method. Most of those were relaxed by a learned potential and then loosely by DFT, which in a few left the potential's cell as it was.", "The formation energy is relative to bcc Ba and trigonal Se."], "caution": "Some of these results are doubtful; see the notes after them.", "structure": {"cell": {"a": 9.775, "b": 4.915, "c": 9.314, "beta": 117.87}, "sites": [["Ba", "4e", 0, 0.1279, 0.25], ["Se", "8f", 0.1567, 0.3711, 0.0271]], "relaxed_in": "r²SCAN+rVV10", "before_relaxation": {"source": "a measured one from the Crystallography Open Database", "space_group": "C2/c", "cell": {"a": 9.82, "b": 4.929, "c": 9.335, "beta": 118.48}, "sites": [["Ba", "4e", 0, 0.131, 0.25], ["Se", "8f", 0.16, 0.366, 0.0248]]}}, "values": {"formation_energy_eV_per_atom": -1.632, "energy_above_hull_meV_per_atom": 11, "cohesive_energy_eV_per_atom": 4.18, "band_gap_eV": 1.03, "gap_is_direct": false, "least_direct_gap_eV": 1.1, "density_g_per_cm3": 4.96, "volume_Å3_per_atom": 32.97, "magnetic_order": "none", "dimensions_of_bonding": 3, "is_polar": false, "nearest_neighbours_Å": {"Se–Se": 2.42, "Ba–Se": 3.26}, "neighbours": {"Ba": "8 Se (2 at 3.26, 2 at 3.33 and 4 at 3.37 Å)", "Se": "1 Se at 2.42 Å and 4 Ba (1 at 3.26, 1 at 3.33 and 2 at 3.37 Å)"}, "lowest_mixture_of_other_formulas": [{"formula": "BaSe3", "space_group": "P-42_1m", "share_of_atoms": 0.667, "formation_energy_eV_per_atom": -1.266, "structure_is_from": "the Materials Project"}, {"formula": "BaSe", "space_group": "Fm-3m", "share_of_atoms": 0.333, "formation_energy_eV_per_atom": -2.395, "structure_is_from": "the Materials Project"}], "energy_above_that_mixture_meV_per_atom": 11}, "measured": ["Measured at an unlisted temperature: a = 9.820 Å, b = 4.929 Å, c = 9.335 Å and β = 118.48° (Zeitschrift für Naturforschung B 36, 14, 1981; COD 7221479). The relaxed volume is 0.4% smaller. In the measured cell, the relaxed fractional coordinates put every atom within 0.06 Å of its measured place. One Se atom's nearest Se in the measured crystal lies at 2.33 Å, and in the relaxed one those two lie 2.42 Å apart. Either the calculation or the measurement may be at fault, since published coordinates are often much less sure than the cell.", "Measured: density 4.94 g/cm³ (ThC2 type, X-ray diffraction).", "Measured: volume 33.10 Å³/atom (diffraction)."], "notes_on_the_results": {"notes": ["Through its 8 Se, Ba shares edges with 10 Ba, and corners with 4 Ba.", "Another structure of this formula, one built by analogy with a form of BaTe₂, in space group I4/mcm, lies 1 meV per atom above the crystal, which counts as a tie, and its volume is about 6% smaller.", "The relaxed crystal is itself among the listed phases, one from the Materials Project, and the Materials Project or the COD lists a sample in its space group.", "No moments survive from a start with parallel spins.", "The band gap is indirect, from the zone-boundary point k = (0.5, 0.5, −0.5) to the zone-boundary point k = (1, 0, 0). The least direct gap lies at the zone-boundary point k = (0.5, 0.5, −0.5). Here k is in the reciprocal axes of the conventional cell.", "At its size, the gap in r²SCAN+rVV10 is typically 20 to 40% too narrow, by our tests, and can be under half the real one."]}, "run_times": {"relaxation_and_ground_state": ["r²SCAN+rVV10 single point, 2 runs (6 atoms): 11 s (240 k-points) and 22 s (60 k-points, spin-polarised) on 4 vCPUs.", "r²SCAN+rVV10 relaxation (6 atoms, 60 k-points, 6 steps): 11 s on 4 vCPUs (AMD EPYC).", "r²SCAN+rVV10 single point with band energies, 4 runs (6 atoms, 60 k-points): from 13 s (bands at 15 k-points) to 28 s (bands at 103 k-points) on 4 vCPUs (Intel Xeon), summing to 70 s.", "Together these used 7.6 vCPU-minutes."]}}